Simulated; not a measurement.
{"formula": "Ag2Se2O7", "space_group": "C2/m", "property": "orbital make-up of the electronic states", "method": {"name": "r²SCAN, with Löwdin's projections of the states", "program": "our DFT code", "known_error": "In our tests on 61 crystals, our DFT code and VASP agreed within 0.05 eV on a centre and 1 point on a share nine times in ten, but another choice of orbitals often changes a share by 10 to 60% of itself, and typically moves a centre by 0.1 eV, or by 0.3 for an early metal's d and 0.7 for a metal's p."}, "notes": ["Our DFT code projects the states on free atoms' orbitals, made orthogonal by Löwdin's method, and our own script averages over energy, so counts and shares are approximate.", "A shell's centre is the mean energy of the middle 80% of its filled states, over all its element's atoms, and its marks are the means around their 10% and 90% points. Its count includes its share of the bonds, so a formally empty shell has one too.", "What a shell has below the lowest energy that is counted, as in the 2s bands of N, O and F, is left out, so its count can be short.", "Energies are from the valence-band top, and states are counted down to −12 eV. A shell may have gaps between its marks, so its centre is a mean and needn't be a level. Weight in a distant band can pull a mark far out, and the centre too.", "The shares of the highest filled and the lowest empty state are means over any states that are degenerate with them. Those within 0.3 eV can differ, since a flatter band nearby can outweigh that state.", "These states are calculated without spin–orbit coupling, which would split Se 4p.", "The remaining notes are on the crystal's structure and ground state.", "r²SCAN puts Cu's and Ag's filled d levels too high, so such a compound's gap is typically 0.8 to 1.5 eV too narrow, and can close."], "caution": "Some of these results are doubtful; see the notes after them.", "structure": {"cell": {"a": 7.295, "b": 9.28, "c": 4.999, "beta": 99.85}, "sites": [["Ag", "4g", 0, 0.2997, 0], ["Se", "4i", 0.2263, 0, 0.4151], ["O", "2c", 0, 0, 0.5], ["O", "4i", 0.3648, 0, 0.7075], ["O", "8j", 0.2344, 0.1472, 0.2394]], "relaxed_in": "r²SCAN", "starting_structure": "a calculated one from the Alexandria database"}, "values": {"filled_shells": {"Ag 4d": {"electrons_per_atom": 9.9, "centre_eV": -1.3, "lower_mark_eV": -3.1, "upper_mark_eV": -0.5}, "Se 4p": {"electrons_per_atom": 1.4, "centre_eV": -6.73, "lower_mark_eV": -8.5, "upper_mark_eV": -3.5}, "O 2p": {"electrons_per_atom": 4.8, "centre_eV": -3.95, "lower_mark_eV": -7.3, "upper_mark_eV": -1.8}}, "shares_within_0.3_eV_of_the_valence_band_top_percent": {"Ag 4d": 66, "O 2p": 32, "Se 4p": 1, "the rest": 2}, "shares_within_0.3_eV_of_the_conduction_band_bottom_percent": {"O 2p": 29, "Ag 4d": 3, "Se 4p": 2, "the rest": 66}, "shares_of_the_highest_filled_state_percent": {"Ag 4d": 63, "O 2p": 36, "the rest": 1}, "shares_of_the_lowest_empty_state_percent": {"O 2p": 25, "Ag 4d": 3, "Se 4p": 2, "the rest": 70}}, "ground_state": {"method": "r²SCAN", "program": "our DFT code", "energy_above_hull_meV_per_atom": 57, "magnetic_order": "none"}, "notes_on_the_results": {"notes": ["The rest of the states lies in shells that aren't named, such as most elements' outer s, or in no orbital, as between the atoms. At the conduction-band bottom it is so large that the named shells are a poor description. Most metals' empty p shells aren't projected on, so their neighbours' counts and shares take in part of that weight.", "The remaining notes are on the crystal's structure and ground state.", "Another structure of this formula, one built by analogy with a form of Ag₂S₂O₇, in space group P-1, lies 37 meV per atom below the crystal."]}, "run_times": {"this_property": ["Our DFT code, r²SCAN single point with density of states (11 atoms, 150 k-points, 1,100-point k-mesh for the density of states): 19 s on 16 vCPUs (AMD EPYC)."]}}